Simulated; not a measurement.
{"formula": "Fe3C", "space_group": "P6_322", "property": "magnetic ground state among collinear orders", "method": {"name": "r²SCAN", "program": "dft", "known_error": "On metals of V to Ni other than oxides and halides in our tests, it told rightly whether a magnet has a net moment or is an antiferromagnet in 82 of 96, made strong magnets' net moments 14% too large on average, and gave moments to 13 of 22 that have no magnetic order. Its competing phases and elements may have used any of our builds. Put on one zero, their energies agreed within 0.13 meV per atom in nine of ten, but about one magnetic run in fifty ended in another state."}, "notes": ["The moments are spins alone, and a site's is that within a sphere whose radius is about 0.4 of its atom's shortest bond.", "Moments that are too large can reverse the polarisation's sign, as they do in iron.", "r²SCAN puts the magnetic metals Cr, Fe and Co too low in energy beside many of their compounds, so one that has been made can seem unstable, most of all where that element is among its competing phases.", "In our tests r²SCAN made most magnetic metals' net moments too large, a few by over half. A weak moment can be several times too large, and even a large one may not be real."], "caution": "Some of these results are doubtful; see the notes after them.", "structure": {"cell": {"a": 4.664, "c": 4.32}, "sites": [["Fe", "6g", 0.3165, 0, 0], ["C", "2c", "1/3", "2/3", 0.25]], "relaxed_in": "r²SCAN", "starting_structure": "a calculated one from the Materials Project"}, "values": {"magnetic_order": "ferromagnetic", "kind_of_order_is_decided_in_this_method": true, "net_moment_μB_per_formula_unit": 6.98, "magnetisation_T": 2.0, "site_moments_μB": {"Fe": 2.31, "C": -0.18}, "spin_polarisation_at_fermi_level_percent": -45, "list_of_orders": [{"order": "parallel spins", "energy_meV_per_magnetic_atom": 0}, {"order": "spins opposed in none of the Fe–Fe pairs at 2.56 Å, none of the bridged Fe–Fe pairs at 2.62 Å and 2/3 of the Fe–Fe pairs at 2.76 Å", "energy_meV_per_magnetic_atom": 41}, {"order": "spins opposed in none of the Fe–Fe pairs at 2.56 Å, half of the bridged Fe–Fe pairs at 2.62 Å and 1/6 of the Fe–Fe pairs at 2.76 Å", "energy_meV_per_magnetic_atom": 111}]}, "measured": ["Measured on Fe3C (cementite, Pnma): saturation magnetisation 1.24 T.", "Measured on Fe3C (cementite, Pnma): saturation magnetisation 1.2 T (saturation induction, approximate).", "Measured on Fe3C (Pnma): saturation magnetisation 1.24 T (293 K).", "Measured on Fe3C (cementite, Pnma): saturation moment per atom 1.2 μB (291 K, average per Fe atom at 18 C)."], "ground_state": {"method": "r²SCAN", "program": "dft", "energy_above_hull_meV_per_atom": 149}, "notes_on_the_results": {"notes": ["By their coarse meshes of k-points, the list's energies can be several meV off.", "The polarisation is averaged over about 0.1 eV, and is negative since it favours the minority spin.", "This is the lowest state found from 15 collinear starts. The list's distances and energies, per Fe, are from rougher runs with fewer k-points, on the structure relaxed from parallel spins. With the two compared states relaxed and with the full k-points, the best other state lies 27 meV per Fe higher. The best other state turns over less often than the simplest orders do, as with two layers up and two down, or unevenly, as with one spin in four. Against parallel spins, the lowest of the simplest lies at +85 meV per Fe with the full k-points. The list leaves out further states, from +173 up.", "The best other state, which lay at +41 meV per Fe in the rougher runs, has relaxed into a structure that differs from the ground state's by a strain of up to 2.5% and shifts of up to 0.04 Å. A start with parallel spins that is relaxed from there reaches no clearly lower form."]}}